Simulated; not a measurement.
{"formula": "Ba4PtI4", "space_group": "C2/m", "property": "Bader charges", "method": {"name": "r²SCAN+rVV10, with Bader's analysis of the density", "program": "our DFT code", "known_error": "In our tests on over 100 crystals, our DFT code's and VASP's mean charges of an element differed by 0.01 e in the median, and by about 0.3 e at most, in perchlorates, where our DFT code's match a calculation with all the electrons."}, "notes": ["A Bader charge is not an oxidation state: in a salt it's usually smaller, and in an alloy it also counts how the atoms share the space.", "Our own script averages the atoms' charges, and gives any maximum of the density on a bond between two like atoms of a non-metal or metalloid to those atoms.", "Electrons between the atoms, as in an electride, count as an atom's unless the density has a maximum there.", "The values leave out spin–orbit coupling.", "The remaining notes are on the crystal's structure and ground state.", "The ground state's two gaps alone don't show whether spin–orbit coupling has inverted the bands."], "structure": {"cell": {"a": 16.979, "b": 4.757, "c": 11.444, "beta": 120.14}, "sites": [["Ba", "4i", 0.1691, 0, 0.2629], ["Ba", "4i", 0.4204, 0, 0.1092], ["Pt", "2a", 0, 0, 0], ["I", "4i", 0.2067, 0, 0.8059], ["I", "4i", 0.3872, 0, 0.567]], "relaxed_in": "r²SCAN+rVV10", "starting_structure": "a calculated one from the Alexandria database"}, "values": {"mean_charges_e": {"Ba": 1.31, "Pt": -2.04, "I": -0.8}, "mean_basin_volumes_Å3": {"Ba": 30.4, "Pt": 47.3, "I": 55.7}}, "ground_state": {"method": "r²SCAN+rVV10", "program": "our DFT code", "energy_above_hull_meV_per_atom": 25, "magnetic_order": "none"}, "notes_on_the_results": {"notes": ["The basins leave out 2% of the cell, where the density is under 0.001 electrons per bohr³."]}, "run_times": {"this_property": ["Our DFT code, r²SCAN+rVV10 single point with Bader charges (9 atoms, 240 k-points): 21 s on 16 vCPUs (Intel Xeon)."]}}